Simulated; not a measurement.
{"formula": "ScHf2NbN4", "space_group": "P2/m", "property": "plasma frequency and Fermi velocity", "method": {"name": "r²SCAN", "program": "The DFT code and BoltzTraP2 26.3.1", "known_error": "In our tests on 28 metals, its plasma frequencies missed the measured ones by 13% in the median and were mostly too high, most of all in the magnets Fe and FeSn, at 1.7 and 2.6 times the measured."}, "notes": ["BoltzTraP2 interpolated the bands from 12630 irreducible k-points. The sums over the Fermi surface are at 300 K, without spin–orbit coupling. The plasma frequency is Drude's, unscreened. All electrons are taken to have one mean free path λ, which isn't calculated. Correlations that make electrons heavier are left out."], "structure": {"cell": {"a": 5.47, "b": 3.173, "c": 5.522, "beta": 109.45}, "sites": [["Sc", "1a", 0, 0, 0], ["Hf", "1e", 0.5, 0.5, 0], ["Hf", "1g", 0.5, 0, 0.5], ["Nb", "1f", 0, 0.5, 0.5], ["N", "2m", 0.2557, 0, 0.7558], ["N", "2n", 0.2551, 0.5, 0.2482]], "relaxed_in": "r²SCAN", "starting_structure": "a calculated one from the Alexandria database"}, "values": {"plasma_frequency_eV": 6.11, "rms_fermi_velocity_1e5_m_per_s": 7.07, "resistivity_times_mean_free_path_1e-16_ohm_m2": 9.85, "lowest_plasma_frequency_eV": 4.89, "highest_plasma_frequency_eV": 7.25, "resistivity_times_mean_free_path_along_best_axis_1e-16_ohm_m2": 7.58, "resistivity_times_mean_free_path_along_worst_axis_1e-16_ohm_m2": 14.0}, "ground_state": {"method": "r²SCAN", "program": "dft", "energy_above_hull_meV_per_atom": 74, "magnetic_order": "none"}, "notes_on_the_results": {"notes": ["The plasma frequency is 7.25 eV along b, 5.95 at 14° from a and 4.89 at 14° from the normal to the ab plane, with a root mean square of 6.11. On their own k-mesh, these sums have 0.32 states per eV and atom at the Fermi level.", "The resistivity times λ is 7.58 × 10⁻¹⁶ Ω m² along b, 9.88 at 14° from a and 14.0 at 14° from the normal to the ab plane, with a harmonic mean of 9.85."]}, "run_times": {"this_property": ["r²SCAN single point with band energies, 15 runs (8 atoms, 480 k-points): from 11 s (bands at 241 k-points) to 27 s (bands at 2,315 k-points) on 16 vCPUs (AMD EPYC), summing to 4.5 min.", "BoltzTraP2, band interpolation and Boltzmann transport, 3 runs (8 atoms, 4 bands): from 9 s (666 irreducible k-points) to 20 s (1,664 irreducible k-points) on 4 vCPUs (AMD EPYC), summing to 39 s.", "BoltzTraP2, band interpolation and Boltzmann transport, 2 runs (8 atoms, 4 bands): 54 s (4,631 irreducible k-points) and 7.8 min (12,630 irreducible k-points) on 32 vCPUs (AMD EPYC).", "Together these used 5.9 vCPU-hours."]}}